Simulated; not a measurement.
{"formula": "InAlO3", "space_group": "R-3", "property": "lattice thermal conductivity", "of": {"temperature_K": 300}, "method": {"name": "the phonons' Boltzmann equation with three-phonon, four-phonon and isotope scattering, and wave-like tunnelling between branches, on forces from r²SCAN", "program": "The DFT code, phono3py 4.13 and FourPhonon 1.3, with our own scripts for the force constants", "known_error": "In our test of r²SCAN near 300 K on 44 crystals that are bonded in three dimensions, it lay typically 13% above single crystals' measured values and 50% above polycrystals', and one in ten was off by a factor of 2."}, "notes": ["In and Al are ordered here on sites with like surroundings, over which a real sample may mix them at random. The conductivity is the ordered model's. Scattering by disorder is left out, so the disordered alloy's may be several times lower, above all where it mixes unlike masses.", "The conductivity is a mean over directions, for the perfect lattice as it is at 0 K, whether or not that survives to this temperature.", "The force constants were fitted to the forces in 142 randomly displaced supercells, with Born charges found by perturbation theory with r²SCAN.", "The strongest bonds set the cubic forces' share, which says little of a loosely held atom.", "The carriers' medians are weighted by the heat that each mode carries, and that of the free path needn't be the product of the other two. These medians follow whichever modes still carry the heat, so more scattering can raise them.", "Branches are counted from the lowest at each wavevector.", "The phonons' mesh has 1,089 wavevectors, and a listed mode's share of the heat is that of all its equivalent wavevectors together. The modes nearest Γ also stand for the longer waves that the mesh misses, so their shares, and those of the lowest frequencies, depend on the mesh.", "Tunnelling between branches is in the conductivity, and is left out of the shares of the heat and of the medians.", "Wavevectors q are in the reciprocal axes of the conventional cell.", "The remaining notes are on the crystal's structure and ground state.", "The gap in r²SCAN is typically 20 to 30% too narrow, by our tests."], "caution": "The crystal's structure or ground state is in some doubt; see the notes after the results.", "structure": {"cell": {"a": 5.095, "c": 14.016}, "sites": [["In", "6c", 0, 0, 0.1362], ["Al", "6c", 0, 0, 0.3457], ["O", "18f", 0.0175, 0.3839, 0.9243]], "relaxed_in": "r²SCAN", "starting_structure": "a calculated one from the Open Quantum Materials Database"}, "values": {"conductivity_W_per_m_K": 13, "conductivity_by_axis_W_per_m_K": {"a": 13, "b": 13, "c": 14}, "isotopically_pure_conductivity_W_per_m_K": 13, "conductivity_in_100_nm_grains_W_per_m_K": 7.0, "conductivity_by_axis_within_one_100_nm_grain_W_per_m_K": {"a": 7.1, "b": 7.1, "c": 6.8}, "frequency_below_which_heat_is_carried_in_100_nm_grains_cm-1": {"50%": 101, "90%": 332}, "percent_of_heat_by_the_lowest_three_branches_in_100_nm_grains": 66, "lattice_thermal_diffusivity_mm2_per_s": 4.6, "isochoric_heat_capacity_MJ_per_m3_K": 2.86, "heat_carriers": {"median_free_path_nm": 95, "median_speed_km_per_s": 4.0, "median_lifetime_ps": 20, "percent_of_heat_capacity_that_carries_half_the_heat": 0.49}, "frequency_below_which_heat_is_carried_cm-1": {"50%": 74, "90%": 237}, "percent_of_heat_by_frequency_cm-1": {"0 to 50": 21, "50 to 100": 49, "100 to 150": 14, "150 to 200": 6, "200 to 250": 1, "250 to 300": 3, "300 to 350": 2, "over 350": 5}, "percent_of_heat_by_branch": {"1": 21, "2": 31, "3": 30, "4": 3, "5": 3, "6": 1, "7 to 30": 10}, "modes_that_carry_the_most_heat": [{"branch": 3, "at": "q = (1/11, 0, 0)", "equivalent_wavevectors": 6, "frequency_cm-1": 53, "speed_km_per_s": 7.6, "lifetime_ps": 58, "percent_of_heat": 9.1}, {"branch": 3, "at": "q = (0, 0, 1/3)", "equivalent_wavevectors": 2, "frequency_cm-1": 59, "speed_km_per_s": 7.3, "lifetime_ps": 92, "percent_of_heat": 6.1}, {"branch": 2, "at": "q = (1/11, 0, 1/3)", "equivalent_wavevectors": 6, "frequency_cm-1": 47, "speed_km_per_s": 4.4, "lifetime_ps": 92, "percent_of_heat": 4.8}, {"branch": 2, "at": "q = (1/11, 0, 0)", "equivalent_wavevectors": 6, "frequency_cm-1": 31, "speed_km_per_s": 4.6, "lifetime_ps": 69, "percent_of_heat": 4.0}, {"branch": 3, "at": "q = (1/11, 0, 1/3)", "equivalent_wavevectors": 6, "frequency_cm-1": 78, "speed_km_per_s": 7.1, "lifetime_ps": 20, "percent_of_heat": 2.8}, {"branch": 2, "at": "q = (0, 1/11, 1/3)", "equivalent_wavevectors": 6, "frequency_cm-1": 47, "speed_km_per_s": 4.4, "lifetime_ps": 53, "percent_of_heat": 2.8}, {"branch": 1, "at": "q = (0, 1/11, 1/3)", "equivalent_wavevectors": 6, "frequency_cm-1": 42, "speed_km_per_s": 4.5, "lifetime_ps": 48, "percent_of_heat": 2.7}, {"branch": 3, "at": "q = (0, 1/11, 1/3)", "equivalent_wavevectors": 6, "frequency_cm-1": 74, "speed_km_per_s": 6.8, "lifetime_ps": 18, "percent_of_heat": 2.3}], "heat_capacity_weighted_anharmonic_linewidth_percent_of_frequency": 1.4, "cubic_forces_at_classical_thermal_displacements_percent_of_harmonic": 13, "four_phonon_percent_of_heat_carrying_phonons_scattering": 3, "tunnelling_percent_of_conductivity": 3}, "ground_state": {"method": "r²SCAN", "program": "dft", "energy_above_hull_meV_per_atom": 60, "magnetic_order": "none"}, "notes_on_the_results": {"notes": ["The conductivity would be 4% higher without four-phonon scattering, and unchanged in the relaxation-time approximation.", "Our own correction for the longest sound waves, which phono3py's mesh samples poorly, gives 16% of the conductivity.", "The grains' walls are taken to scatter every phonon. The conductivity in grains includes 0.34 W/(m K) of tunnelling, which was calculated again with the walls' scattering added to the modes' widths. The values by axis within one grain include tunnelling.", "By the fitted force constants, the lowest optical mode at Γ is 148 cm⁻¹, moving the atoms mostly along c, with 97% of its kinetic energy on In; and the lowest mode of the waves that double the cell, at q = (1/2, 0, 1/2), is 103 cm⁻¹, with 89% of its kinetic energy on In. A mode can be low because its atoms are heavy, so these shares needn't show which atom is held most loosely.", "A separate calculation of its harmonic spectrum, by frozen waves, found no imaginary mode at its own wavevectors.", "The remaining notes are on the crystal's structure and ground state.", "Another structure of this formula, one from the Materials Project in space group P6_3/mmc, lies 28 meV per atom below the crystal."]}, "run_times": {"this_property": ["Drawing of randomly displaced supercells: 2 s on 4 vCPUs (AMD EPYC).", "r²SCAN single point, 124 runs: from 7 s (30 atoms, 12 k-points) to 23 s (50 atoms, 9 k-points) on 4 vCPUs (AMD EPYC), summing to 29 min.", "r²SCAN single point, 22 runs (50 atoms, 12 k-points): 6 to 11 s each on 16 vCPUs (AMD EPYC), summing to 3.0 min.", "r²SCAN DFPT permittivity and Born charges with their ground state (10 atoms, 98 k-points, further k-points of its own for the field's response): 10 s on 16 vCPUs (AMD EPYC).", "phono3py and FourPhonon, phonon Boltzmann transport with three-phonon scattering and randomly sampled four-phonon processes, after a fit of force constants to given forces (10 atoms, 1,089 three-phonon q-points): 8.0 min on 16 vCPUs (AMD EPYC).", "Together these used 4.9 vCPU-hours."]}}